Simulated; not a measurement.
{"formula": "AcMgTlH", "space_group": "P4/nmm", "property": "optical response and colour of a metal", "method": {"name": "r²SCAN", "program": "dft", "known_error": "In our tests on 21 metals, its reflectance near 633 nm missed the measured one by 4 percentage points in the median, but by 19 to 28 in copper, TiN and AuAl₂, and in an earlier test by 38 in VN."}, "notes": ["The spectrum is that of independent particles, without local fields or spin–orbit coupling. The free electrons' damping isn't calculated, but taken as 0.1 eV. The transitions between bands are smeared by 0.1 eV, and their lifetimes, which would smooth peaks and dips, are left out.", "A reflectance is a flat surface's at normal incidence, and the colour is that of its mirror reflection in daylight. They and ε are means over polarisations. The film is free-standing and has that mean ε, and the sunlight is AM1.5G. The sphere is far smaller than the wavelength, and a value for a range is a mean over photon energy.", "The lowest plasmon is taken as the first energy at which ε₁ rises through zero with an ε₂ under 2, or under 5 if that zero is sharp. The strongest peak of energy loss can lie far higher. Over 8 eV ε₁ often grazes zero, so the plasmon can be many eV wide, and another zero could have counted. Its energy hasn't been tested against measurement."], "structure": {"origin_choice": 2, "cell": {"a": 4.621, "c": 8.706}, "sites": [["Ac", "2c", 0.25, 0.25, 0.3585], ["Mg", "2a", 0.75, 0.25, 0], ["Tl", "2c", 0.25, 0.25, 0.7892], ["H", "2b", 0.75, 0.25, 0.5]], "relaxed_in": "r²SCAN", "starting_structure": "a calculated one from the Alexandria database"}, "values": {"unscreened_plasma_energy_of_free_electrons_eV": 3.74, "least_unscreened_plasma_energy_over_polarisations_eV": 3.06, "polarisation_of_plasmon_and_onset": "across c", "lowest_plasmon_eV": 10.85, "interband_onset_eV": null, "reflectance_percent": {"450 nm": 59, "550 nm": 51, "633 nm": 47, "650 nm": 46}, "permittivity_at_633_nm": {"ε1": 9.4, "ε2": 18}, "interband_ε2": {"0.5 eV": 30, "0.75 eV": 23, "1 eV": 18, "1.25 eV": 8.5, "1.5 eV": 15, "2 eV": 19, "3 eV": 15, "5 eV": 3.8}, "colour_CIELAB": {"L*": 77, "a*": 0, "b*": -7, "C*": 7}, "sunlight_absorbed_by_an_opaque_piece_percent": 48, "daylight_through_a_10_nm_film_percent": 21, "width_of_hyperbolic_range_eV": 0.0, "absorption_of_a_small_sphere_in_water_um2_per_um3": {"400 to 700 nm": 12, "700 to 1350 nm": 7.5}, "mean_interband_ε2_from_800_to_2500_nm": 18}, "ground_state": {"method": "r²SCAN", "program": "dft", "energy_above_hull_meV_per_atom": 0, "magnetic_order": "none"}, "notes_on_the_results": {"notes": ["The free electrons' plasma energy is 3.74 eV (4.0 across c and 3.1 along c). The plasmon is given for light polarised across c, where the crystal conducts best. That polarisation's ε₁ first rises through zero at 1.13 eV, but with an ε₂ of 7.1 that is too damped to count as a plasmon. The lowest zero that is sharp, or has little loss, is the plasmon at 10.85 eV.", "Up to 8 eV, the mean ε₂ of the transitions between bands has local peaks of 22 at 2.6 eV and 3.6 at 6.0 eV. For light polarised across c, the ε₂ of the transitions between bands is already over 1 at 0.3 eV, the lowest energy that is looked at, so no onset is given. A clear window, in which it stays under 1 just above the plasmon, is looked for only where the plasmon lies under 5 eV.", "At 633 nm, depending on the polarisation, it reflects 46% across c and 50% along c, a contrast of 4 points.", "Between 0.5 and 5 eV, a small sphere of it in water absorbs with its most prominent peak at 1.11 eV, where its cross-section for each volume is 11 μm² per μm³ and ε is −0.96 + 7.5i for the polarisation that absorbs most. By 5 eV that cross-section has risen further, to 140. The sphere's plasmon needs ε₁ near −3.5 and a small ε₂.", "From 2.21 eV to 2.69 eV, ε₁ is negative for one polarisation and positive for another, and that is the widest of several such stretches. But to count as hyperbolic it has to be larger in size than ε₂ in both, and no such range is 0.05 eV wide. Within that stretch it comes nearest at 2.36 eV, where ε is 8.9 + 20i across c and −4.3 + 23i along c."]}, "run_times": {"this_property": ["r²SCAN single point with independent-particle optics (8 atoms, 384 k-points, 77 empty bands, k·p interpolation between the k-points): 18 min on 4 vCPUs (Intel Xeon)."]}}